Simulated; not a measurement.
{"formula": "Pd(BF4)F", "space_group": "C2/c", "property": "electric field gradients and quadrupole couplings", "method": {"name": "r²SCAN+rVV10", "program": "dft", "known_error": "In our tests on 74 crystals, 83 quadrupole couplings of various elements lay typically 10% from the measured ones, and within 25% four times in five, though small ones can be far off."}, "notes": ["The gradients are for atoms at rest. Vzz is the tensor's principal value of largest size. A coupling is the size of eQVzz/h, for the isotope's tabulated quadrupole moment Q (Stone, IAEA, INDC(NDS)-0833, 2021). A site's number counts its element's sites in the structure's order.", "The remaining notes are on the crystal's structure and ground state.", "In our tests on compounds of Rh, Ir, Pd, Pt or Au with oxygen or a halogen, the gap in r²SCAN+rVV10 was typically 30 to 50% narrower than HSE06's, which may itself be too wide."], "caution": "Some of these results are doubtful; see the notes after them.", "values": {"sites": {"Pd": {"Vzz_1e21_V_per_m2": null}, "B": {"Vzz_1e21_V_per_m2": -1.03, "asymmetry": 0.78, "Vzz_axis": "at 32° to its shortest bond (to F)", "isotope": "11B", "quadrupole_coupling_size_MHz": 1.01, "highest_NQR_line_MHz": 0.554}, "F1": {"Vzz_1e21_V_per_m2": 16.9, "asymmetry": 0.92}, "F2": {"Vzz_1e21_V_per_m2": 15.8, "asymmetry": 0.64}, "F3": {"Vzz_1e21_V_per_m2": 14.7, "asymmetry": 0.11}}}, "structure": {"cell": {"a": 8.141, "b": 7.11, "c": 6.894, "beta": 119.63}, "sites": [["Pd", "4a", 0, 0, 0], ["B", "4e", 0, 0.3647, 0.25], ["F", "4e", 0, 0.8687, 0.25], ["F", "8f", 0.1051, 0.239, 0.1826], ["F", "8f", 0.1294, 0.4649, 0.4264]], "relaxed_in": "r²SCAN+rVV10", "starting_structure": "a calculated one from the Alexandria database"}, "ground_state": {"method": "r²SCAN+rVV10", "program": "dft", "energy_above_hull_meV_per_atom": 38, "magnetic_order": "none"}, "notes_on_the_results": {"notes": ["In 10²¹ V/m², Vzz comes out as −40.1 (asymmetry 0.17) at Pd. That isn't given as a value, since it's what is left of large parts that cancel, on which our codes have disagreed.", "By Löwdin's projections, B's p orbital along the axis of Vzz holds 0.53 electrons, and the two across it 0.50 each on average. These counts move charge from anions to cations, so they compare only between sites with like neighbours, and to about 0.03 electron. In our tests an imbalance of under 0.2 electron followed the gradient poorly.", "Where the asymmetry is near 1, Vzz's sign and axis say little.", "The remaining notes are on the crystal's structure and ground state.", "The crystal lies 38 meV per atom above another structure of this formula, one from our own calculations in space group P4/n."]}, "run_times": {"this_property": ["r²SCAN+rVV10 single point with electric field gradients (14 atoms, 243 k-points): 8 s on 16 vCPUs (AMD EPYC).", "r²SCAN+rVV10 single point (14 atoms, 243 k-points): 9 s on 16 vCPUs (AMD EPYC).", "Together these used 4.5 vCPU-minutes."]}}